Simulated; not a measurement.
{"formula": "La3Zn11", "space_group": "Immm", "property": "plasma frequency and Fermi velocity", "method": {"name": "r²SCAN", "program": "The DFT code and BoltzTraP2 26.3.1", "known_error": "In our tests on 28 metals, its plasma frequencies missed the measured ones by 13% in the median and were mostly too high, most of all in the magnets Fe and FeSn, at 1.7 and 2.6 times the measured."}, "notes": ["BoltzTraP2 interpolated the bands from 2349 irreducible k-points. The sums over the Fermi surface are at 300 K, without spin–orbit coupling. The plasma frequency is Drude's, unscreened. All electrons are taken to have one mean free path λ, which isn't calculated. Correlations that make electrons heavier are left out."], "values": {"plasma_frequency_eV": 2.95, "rms_fermi_velocity_1e5_m_per_s": 3.66, "resistivity_times_mean_free_path_1e-16_ohm_m2": 24.6, "lowest_plasma_frequency_eV": 2.34, "highest_plasma_frequency_eV": 3.51, "resistivity_times_mean_free_path_along_best_axis_1e-16_ohm_m2": 18.0, "resistivity_times_mean_free_path_along_worst_axis_1e-16_ohm_m2": 38.2}, "structure": {"cell": {"a": 4.503, "b": 8.867, "c": 13.509}, "sites": [["La", "2a", 0, 0, 0], ["La", "4i", 0, 0, 0.2963], ["Zn", "2d", 0.5, 0, 0.5], ["Zn", "4h", 0, 0.1829, 0.5], ["Zn", "8l", 0, 0.2823, 0.1382], ["Zn", "8l", 0, 0.358, 0.3443]], "relaxed_in": "r²SCAN", "starting_structure": "a calculated one, made by putting other elements into a structure from the Materials Project or the Crystallography Open Database and relaxing it with the learned potential PET-OMat"}, "ground_state": {"method": "r²SCAN", "program": "dft", "energy_above_hull_meV_per_atom": 24, "magnetic_order": "none"}, "notes_on_the_results": {"notes": ["The plasma frequency is 3.51 eV along a, 2.88 along c and 2.34 along b, with a root mean square of 2.95. On their own k-mesh, these sums have 0.48 states per eV and atom at the Fermi level.", "The resistivity times λ is 18.0 × 10⁻¹⁶ Ω m² along a, 24.9 along c and 38.2 along b, with a harmonic mean of 24.6."]}, "run_times": {"this_property": ["r²SCAN single point with band energies, 10 runs (14 atoms, 189 k-points): from 12 s (bands at 58 k-points) to 63 s (bands at 1,174 k-points) on 16 vCPUs (AMD EPYC), summing to 6.1 min.", "BoltzTraP2, band interpolation and Boltzmann transport, 5 runs (14 atoms, 7 bands): from 6 s (58 irreducible k-points) to 61 s (2,349 irreducible k-points) on 4 vCPUs (AMD EPYC), summing to 95 s.", "Together these used 1.7 vCPU-hours."]}}